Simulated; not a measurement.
{"series": "dissociative adsorption, as the site changes (reaction: BH₃(g) → BH₂* + H*; crystal: Si; face: (001)-2×1; cover of the other sites: none; site's atoms: Ge and Ge)", "what_changes": "the site", "about": "These values are gathered from the members' own records, and the series may have further members that aren't given here. A pair of members is compared in the methods that have both. The methods disagree on it if two put it in opposite orders, each by more than any stated margin, and it's otherwise too close to tell if one is within that margin. Signs are counted likewise. A percentage is null where the mean size is within the margin. Agreement between methods doesn't show that they're right.", "quantities": [{"quantity": "the barrier from the lowest earlier minimum on the surface to the saddle, in eV", "methods_and_checks": ["Plane-wave PAW DFT on slabs in the DFT code, with no zero-point terms. A learned potential proposed the structures, r²SCAN+rVV10 converged them, and any other method is a single point on those. This sort of step missed our check against measurements. Against 3 measured activation energies of hydrides' and HCl's sticking on Si(001) and Ge(001), with zero-point terms added and the lowest of our mechanisms for each, r²SCAN+rVV10 was off by 0.33 eV on average (98% of their mean size), and too low in each. On the same structures the error was 0.26 eV (77%) in HSE06-D3(BJ), 0.21 eV (62%) in rev-vdW-DF2, 0.19 eV (57%) in RPBE. An apparent activation energy of sticking is only a rough measure of the saddle's energy from the gas. RPBE has no dispersion term, so can put a state that dispersion binds, as it does a large adsorbed molecule, far too high. The methods' agreement is therefore also counted without it."], "members": [{"member": "at neighbouring atoms of two dimers in one row (bare Ge and bare Ge)", "note": "Its own record lists a doubt. In its lowest product a fragment is also bonded to a further atom of the surface, and other members may have missed such a form.", "r²SCAN+rVV10": 1.05, "HSE06-D3(BJ)": 1.06, "rev-vdW-DF2": 1.01, "RPBE": 1.06}, {"member": "at the two atoms of one dimer (bare Ge and bare Ge)", "note": "Its own record lists a doubt. In its lowest product a fragment is also bonded to a further atom of the surface, and other members may have missed such a form.", "r²SCAN+rVV10": 0.1, "HSE06-D3(BJ)": 0.1, "rev-vdW-DF2": 0.14, "RPBE": 0.15}], "agreement": {"margin": 0.03, "all methods but RPBE": {"on_each_member's_sign": {"agree": 2, "disagree": 0}, "on_each_pair's_order": {"agree": 1, "disagree": 0}}, "all methods": {"on_each_member's_sign": {"agree": 2, "disagree": 0}, "on_each_pair's_order": {"agree": 1, "disagree": 0}}, "HSE06-D3(BJ) against r²SCAN+rVV10": {"on_each_member's_sign": {"agree": 2, "disagree": 0}, "on_each_pair's_order": {"agree": 1, "disagree": 0}, "mean_difference": 0.005, "mean_absolute_difference_as_percent_of_the_mean_size": 0.9, "mean_absolute_difference_in_changes_between_members_as_percent_of_their_mean_size": 1.1}, "rev-vdW-DF2 against r²SCAN+rVV10": {"on_each_member's_sign": {"agree": 2, "disagree": 0}, "on_each_pair's_order": {"agree": 1, "disagree": 0}, "mean_difference": 0.0, "mean_absolute_difference_as_percent_of_the_mean_size": 7.0, "mean_absolute_difference_in_changes_between_members_as_percent_of_their_mean_size": 8.4}, "RPBE against r²SCAN+rVV10": {"on_each_member's_sign": {"agree": 2, "disagree": 0}, "on_each_pair's_order": {"agree": 1, "disagree": 0}, "mean_difference": 0.03, "mean_absolute_difference_as_percent_of_the_mean_size": 5.2, "mean_absolute_difference_in_changes_between_members_as_percent_of_their_mean_size": 4.2}}}, {"quantity": "the largest rise on the whole way from the reactants to the products, any desorption included, in eV", "methods_and_checks": ["Plane-wave PAW DFT on slabs in the DFT code, with no zero-point terms. A learned potential proposed the structures, r²SCAN+rVV10 converged them, and any other method is a single point on those. This sort of step missed our check against measurements. Against 3 measured activation energies of hydrides' and HCl's sticking on Si(001) and Ge(001), with zero-point terms added and the lowest of our mechanisms for each, r²SCAN+rVV10 was off by 0.33 eV on average (98% of their mean size), and too low in each. On the same structures the error was 0.26 eV (77%) in HSE06-D3(BJ), 0.21 eV (62%) in rev-vdW-DF2, 0.19 eV (57%) in RPBE. An apparent activation energy of sticking is only a rough measure of the saddle's energy from the gas. RPBE has no dispersion term, so can put a state that dispersion binds, as it does a large adsorbed molecule, far too high. The methods' agreement is therefore also counted without it."], "members": [{"member": "at neighbouring atoms of two dimers in one row (bare Ge and bare Ge)", "note": "Its own record lists a doubt. In its lowest product a fragment is also bonded to a further atom of the surface, and other members may have missed such a form.", "r²SCAN+rVV10": 1.05, "HSE06-D3(BJ)": 1.06, "rev-vdW-DF2": 1.01, "RPBE": 1.06}, {"member": "at the two atoms of one dimer (bare Ge and bare Ge)", "note": "Its own record lists a doubt. In its lowest product a fragment is also bonded to a further atom of the surface, and other members may have missed such a form.", "r²SCAN+rVV10": 0.1, "HSE06-D3(BJ)": 0.1, "rev-vdW-DF2": 0.14, "RPBE": 0.15}], "agreement": {"margin": 0.03, "all methods but RPBE": {"on_each_member's_sign": {"agree": 2, "disagree": 0}, "on_each_pair's_order": {"agree": 1, "disagree": 0}}, "all methods": {"on_each_member's_sign": {"agree": 2, "disagree": 0}, "on_each_pair's_order": {"agree": 1, "disagree": 0}}, "HSE06-D3(BJ) against r²SCAN+rVV10": {"on_each_member's_sign": {"agree": 2, "disagree": 0}, "on_each_pair's_order": {"agree": 1, "disagree": 0}, "mean_difference": 0.005, "mean_absolute_difference_as_percent_of_the_mean_size": 0.9, "mean_absolute_difference_in_changes_between_members_as_percent_of_their_mean_size": 1.1}, "rev-vdW-DF2 against r²SCAN+rVV10": {"on_each_member's_sign": {"agree": 2, "disagree": 0}, "on_each_pair's_order": {"agree": 1, "disagree": 0}, "mean_difference": 0.0, "mean_absolute_difference_as_percent_of_the_mean_size": 7.0, "mean_absolute_difference_in_changes_between_members_as_percent_of_their_mean_size": 8.4}, "RPBE against r²SCAN+rVV10": {"on_each_member's_sign": {"agree": 2, "disagree": 0}, "on_each_pair's_order": {"agree": 1, "disagree": 0}, "mean_difference": 0.03, "mean_absolute_difference_as_percent_of_the_mean_size": 5.2, "mean_absolute_difference_in_changes_between_members_as_percent_of_their_mean_size": 4.2}}}, {"quantity": "the saddle's energy from the gas, in eV", "methods_and_checks": ["Plane-wave PAW DFT on slabs in the DFT code, with no zero-point terms. A learned potential proposed the structures, r²SCAN+rVV10 converged them, and any other method is a single point on those. This sort of step missed our check against measurements. Against 3 measured activation energies of hydrides' and HCl's sticking on Si(001) and Ge(001), with zero-point terms added and the lowest of our mechanisms for each, r²SCAN+rVV10 was off by 0.33 eV on average (98% of their mean size), and too low in each. On the same structures the error was 0.26 eV (77%) in HSE06-D3(BJ), 0.21 eV (62%) in rev-vdW-DF2, 0.19 eV (57%) in RPBE. An apparent activation energy of sticking is only a rough measure of the saddle's energy from the gas. RPBE has no dispersion term, so can put a state that dispersion binds, as it does a large adsorbed molecule, far too high. The methods' agreement is therefore also counted without it."], "members": [{"member": "at neighbouring atoms of two dimers in one row (bare Ge and bare Ge)", "note": "Its own record lists a doubt. In its lowest product a fragment is also bonded to a further atom of the surface, and other members may have missed such a form.", "r²SCAN+rVV10": -0.82, "HSE06-D3(BJ)": -0.78, "rev-vdW-DF2": -0.62, "RPBE": -0.25}, {"member": "at the two atoms of one dimer (bare Ge and bare Ge)", "note": "Its own record lists a doubt. In its lowest product a fragment is also bonded to a further atom of the surface, and other members may have missed such a form.", "r²SCAN+rVV10": -1.42, "HSE06-D3(BJ)": -1.39, "rev-vdW-DF2": -1.12, "RPBE": -0.77}], "agreement": {"margin": 0.03, "all methods but RPBE": {"on_each_member's_sign": {"agree": 2, "disagree": 0}, "on_each_pair's_order": {"agree": 1, "disagree": 0}}, "all methods": {"on_each_member's_sign": {"agree": 2, "disagree": 0}, "on_each_pair's_order": {"agree": 1, "disagree": 0}}, "HSE06-D3(BJ) against r²SCAN+rVV10": {"on_each_member's_sign": {"agree": 2, "disagree": 0}, "on_each_pair's_order": {"agree": 1, "disagree": 0}, "mean_difference": 0.035, "mean_absolute_difference_as_percent_of_the_mean_size": 3.1, "mean_absolute_difference_in_changes_between_members_as_percent_of_their_mean_size": 1.7}, "rev-vdW-DF2 against r²SCAN+rVV10": {"on_each_member's_sign": {"agree": 2, "disagree": 0}, "on_each_pair's_order": {"agree": 1, "disagree": 0}, "mean_difference": 0.25, "mean_absolute_difference_as_percent_of_the_mean_size": 22.3, "mean_absolute_difference_in_changes_between_members_as_percent_of_their_mean_size": 16.7}, "RPBE against r²SCAN+rVV10": {"on_each_member's_sign": {"agree": 2, "disagree": 0}, "on_each_pair's_order": {"agree": 1, "disagree": 0}, "mean_difference": 0.61, "mean_absolute_difference_as_percent_of_the_mean_size": 54.5, "mean_absolute_difference_in_changes_between_members_as_percent_of_their_mean_size": 13.3}}}, {"quantity": "the adsorption energy, in eV", "methods_and_checks": ["Plane-wave PAW DFT on slabs in the DFT code, with no zero-point terms. A learned potential proposed the structures, r²SCAN+rVV10 converged them, and any other method is a single point on those. This sort of step missed our check against measurements. Against 3 measured activation energies of hydrides' and HCl's sticking on Si(001) and Ge(001), with zero-point terms added and the lowest of our mechanisms for each, r²SCAN+rVV10 was off by 0.33 eV on average (98% of their mean size), and too low in each. On the same structures the error was 0.26 eV (77%) in HSE06-D3(BJ), 0.21 eV (62%) in rev-vdW-DF2, 0.19 eV (57%) in RPBE. An apparent activation energy of sticking is only a rough measure of the saddle's energy from the gas. RPBE has no dispersion term, so can put a state that dispersion binds, as it does a large adsorbed molecule, far too high. The methods' agreement is therefore also counted without it."], "members": [{"member": "at neighbouring atoms of two dimers in one row (bare Ge and bare Ge)", "note": "Its own record lists a doubt. In its lowest product a fragment is also bonded to a further atom of the surface, and other members may have missed such a form.", "r²SCAN+rVV10": -1.87, "HSE06-D3(BJ)": -1.84, "rev-vdW-DF2": -1.63, "RPBE": -1.31}, {"member": "at the two atoms of one dimer (bare Ge and bare Ge)", "note": "Its own record lists a doubt. In its lowest product a fragment is also bonded to a further atom of the surface, and other members may have missed such a form.", "r²SCAN+rVV10": -1.52, "HSE06-D3(BJ)": -1.49, "rev-vdW-DF2": -1.25, "RPBE": -0.92}], "agreement": {"margin": 0.03, "all methods but RPBE": {"on_each_member's_sign": {"agree": 2, "disagree": 0}, "on_each_pair's_order": {"agree": 1, "disagree": 0}}, "all methods": {"on_each_member's_sign": {"agree": 2, "disagree": 0}, "on_each_pair's_order": {"agree": 1, "disagree": 0}}, "HSE06-D3(BJ) against r²SCAN+rVV10": {"on_each_member's_sign": {"agree": 2, "disagree": 0}, "on_each_pair's_order": {"agree": 1, "disagree": 0}, "mean_difference": 0.03, "mean_absolute_difference_as_percent_of_the_mean_size": 1.8, "mean_absolute_difference_in_changes_between_members_as_percent_of_their_mean_size": 0.0}, "rev-vdW-DF2 against r²SCAN+rVV10": {"on_each_member's_sign": {"agree": 2, "disagree": 0}, "on_each_pair's_order": {"agree": 1, "disagree": 0}, "mean_difference": 0.255, "mean_absolute_difference_as_percent_of_the_mean_size": 15.0, "mean_absolute_difference_in_changes_between_members_as_percent_of_their_mean_size": 8.6}, "RPBE against r²SCAN+rVV10": {"on_each_member's_sign": {"agree": 2, "disagree": 0}, "on_each_pair's_order": {"agree": 1, "disagree": 0}, "mean_difference": 0.58, "mean_absolute_difference_as_percent_of_the_mean_size": 34.2, "mean_absolute_difference_in_changes_between_members_as_percent_of_their_mean_size": 11.4}}}, {"quantity": "the reaction energy, in eV", "methods_and_checks": ["Plane-wave PAW DFT on slabs in the DFT code, with no zero-point terms. A learned potential proposed the structures, r²SCAN+rVV10 converged them, and any other method is a single point on those. This sort of step missed our check against measurements. Against 3 measured activation energies of hydrides' and HCl's sticking on Si(001) and Ge(001), with zero-point terms added and the lowest of our mechanisms for each, r²SCAN+rVV10 was off by 0.33 eV on average (98% of their mean size), and too low in each. On the same structures the error was 0.26 eV (77%) in HSE06-D3(BJ), 0.21 eV (62%) in rev-vdW-DF2, 0.19 eV (57%) in RPBE. An apparent activation energy of sticking is only a rough measure of the saddle's energy from the gas. RPBE has no dispersion term, so can put a state that dispersion binds, as it does a large adsorbed molecule, far too high. The methods' agreement is therefore also counted without it."], "members": [{"member": "at neighbouring atoms of two dimers in one row (bare Ge and bare Ge)", "note": "Its own record lists a doubt. In its lowest product a fragment is also bonded to a further atom of the surface, and other members may have missed such a form.", "r²SCAN+rVV10": -2.1, "HSE06-D3(BJ)": -1.94, "rev-vdW-DF2": -1.68, "RPBE": -1.31}, {"member": "at the two atoms of one dimer (bare Ge and bare Ge)", "note": "Its own record lists a doubt. In its lowest product a fragment is also bonded to a further atom of the surface, and other members may have missed such a form.", "r²SCAN+rVV10": -1.86, "HSE06-D3(BJ)": -1.78, "rev-vdW-DF2": -1.57, "RPBE": -1.15}], "agreement": {"margin": 0.03, "all methods but RPBE": {"on_each_member's_sign": {"agree": 2, "disagree": 0}, "on_each_pair's_order": {"agree": 1, "disagree": 0}}, "all methods": {"on_each_member's_sign": {"agree": 2, "disagree": 0}, "on_each_pair's_order": {"agree": 1, "disagree": 0}}, "HSE06-D3(BJ) against r²SCAN+rVV10": {"on_each_member's_sign": {"agree": 2, "disagree": 0}, "on_each_pair's_order": {"agree": 1, "disagree": 0}, "mean_difference": 0.12, "mean_absolute_difference_as_percent_of_the_mean_size": 6.1, "mean_absolute_difference_in_changes_between_members_as_percent_of_their_mean_size": 33.3}, "rev-vdW-DF2 against r²SCAN+rVV10": {"on_each_member's_sign": {"agree": 2, "disagree": 0}, "on_each_pair's_order": {"agree": 1, "disagree": 0}, "mean_difference": 0.355, "mean_absolute_difference_as_percent_of_the_mean_size": 17.9, "mean_absolute_difference_in_changes_between_members_as_percent_of_their_mean_size": 54.2}, "RPBE against r²SCAN+rVV10": {"on_each_member's_sign": {"agree": 2, "disagree": 0}, "on_each_pair's_order": {"agree": 1, "disagree": 0}, "mean_difference": 0.75, "mean_absolute_difference_as_percent_of_the_mean_size": 37.9, "mean_absolute_difference_in_changes_between_members_as_percent_of_their_mean_size": 33.3}}}]}